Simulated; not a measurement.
{"formula": "Mg6RhBi2", "space_group": "Immm", "property": "electric field gradients and quadrupole couplings", "method": {"name": "r²SCAN+rVV10", "program": "dft", "known_error": "In our tests on 74 crystals, 83 quadrupole couplings of various elements lay typically 10% from the measured ones, and within 25% four times in five, though small ones can be far off."}, "notes": ["The gradients are for atoms at rest. Vzz is the tensor's principal value of largest size. A coupling is the size of eQVzz/h, for the isotope's tabulated quadrupole moment Q (Stone, IAEA, INDC(NDS)-0833, 2021, and for Bi arXiv:2503.19488). A site's number counts its element's sites in the structure's order. The gradients are calculated with harder PAW data than usual, which can change the gradients at elements other than Bi by about a tenth.", "Spin–orbit coupling is left out, which can move the gradients at and beside Bi. In our tests it moved some heavy elements' by next to nothing, and Bi's in Bi₂Se₃ by over half."], "caution": "Some of these results are doubtful; see the notes after them.", "values": {"sites": {"Mg1": {"Vzz_1e21_V_per_m2": -2.16, "asymmetry": 0.36, "isotope": "25Mg", "quadrupole_coupling_size_MHz": 10.4, "highest_NQR_line_MHz": 3.04}, "Mg2": {"Vzz_1e21_V_per_m2": -1.19, "asymmetry": 0.01, "isotope": "25Mg", "quadrupole_coupling_size_MHz": 5.71, "highest_NQR_line_MHz": 1.71}, "Rh": {"Vzz_1e21_V_per_m2": -9.3, "asymmetry": 0.53}, "Bi": {"Vzz_1e21_V_per_m2": 22.8, "asymmetry": 0.84, "Vzz_axis": "along c", "isotope": "209Bi", "quadrupole_coupling_size_MHz": 233, "highest_NQR_line_MHz": 36.5}}}, "structure": {"cell": {"a": 4.614, "b": 6.989, "c": 13.948}, "sites": [["Mg", "4g", 0, 0.2055, 0], ["Mg", "8l", 0, 0.2661, 0.3564], ["Rh", "2b", 0, 0.5, 0.5], ["Bi", "4j", 0.5, 0, 0.325]], "relaxed_in": "r²SCAN+rVV10", "starting_structure": "a calculated one from the Alexandria database"}, "ground_state": {"method": "r²SCAN+rVV10", "program": "dft", "energy_above_hull_meV_per_atom": 61, "magnetic_order": "none"}, "notes_on_the_results": {"notes": ["By Löwdin's projections, Bi's p orbital along the axis of Vzz holds 1.55 electrons, and the two across it 1.65 each on average. These counts move charge from anions to cations, so they compare only between sites with like neighbours, and to about 0.03 electron. In our tests an imbalance of under 0.2 electron followed the gradient poorly.", "At Mg1, Mg2 and Rh, a coarser mesh of k-points may change the gradient by up to a quarter, or by 0.04 × 10²¹ V/m² where it is small.", "Where the asymmetry is near 1, Vzz's sign and axis say little.", "The remaining notes are on the crystal's structure and ground state.", "Another structure of this formula, one from Alexandria in space group P-62m, lies 40 meV per atom below the crystal."]}, "run_times": {"this_property": ["r²SCAN+rVV10 single point with electric field gradients, 2 runs (9 atoms, 800 eV cutoff): 25 s (960 k-points) and 51 s (1,728 k-points) on 16 vCPUs (AMD EPYC).", "r²SCAN+rVV10 single point (9 atoms, 432 k-points): 13 s on 16 vCPUs (AMD EPYC).", "Together these used 24 vCPU-minutes."]}}